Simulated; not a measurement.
{"series": "the O vacancy + H₂ → 2 H on its cations, at the vacancy that O135 leaves in a stack of amorphous Al₂O₃ on amorphous InGa₃Zn₂O₈, and in stacks made from the same glass, by the channel's share of In among In and Ga", "what_changes": "the channel's share of In among In and Ga, and with it the glass's own bonds and built-in field, as it rearranged when its cations were replaced. So a change between members is partly an accident of this small cell, and needn't have the sign of the mean over a film", "about": "These values are gathered from the members' own records, and the series may have further members that aren't given here. A pair of members is compared in the methods that have both. The methods disagree on it if two put it in opposite orders, each by more than any stated margin, and it's otherwise too close to tell if one is within that margin. Signs are counted likewise. A percentage is null where the mean size is within the margin. Agreement between methods doesn't show that they're right.", "quantities": [{"quantity": "the reverse barrier, in eV", "methods_and_checks": ["Plane-wave PAW DFT, with waves that fade out about a cutoff of 510 eV and end at 561, the one k-point (¼, ¼, ¼) and 0.01 eV of Gaussian smearing. A learned potential proposed each route, and r²SCAN and HSE06 each relaxed its ends and its elastic band, unless a member's note says otherwise. The other hybrids are single points on HSE06's path, and the other functionals on r²SCAN's. Each member has its own lowest route, so the partner atoms can differ, as well as what the series changes. A route has a start and an end. Each is this route's own local minimum, with the reactants or the products side by side, and their lowest form can lie well under it. A site alone was relaxed once from the clean stack's structure, with no search for lower forms. Against 10 measured activation energies of H₂'s reaction with dangling bonds and of the H's loss, with zero-point terms, HSE06 was 0.35 eV off on average (16% of their size). That missed our marks, but beat predicting no change between like cases. The others' mean misses were: HISS 0.36 eV (17%), r²SCAN 0.39 eV (18%). At the Si and Ge of a channel, its barriers counted from H₂ in the gas were on average 0.33 eV too low (21%), and its energies to free an H atom 0.48 eV too high (18%). Some of the measured barriers count from H₂ dissolved in the oxide, which could move that first error by 0.1 eV (6%) either way. Those are all in Si, SiGe, SiC or SiO₂, and no other material's, passivant's or step's energy was checked."], "members": [{"member": "25%: a vacancy of O, with amorphous InGa₃Zn₂O₈", "note": "The two paths differ in whether O89–Al143 changes, so some of the functionals' spread may come from that.", "HSE06": 1.45, "HISS": 1.61, "r²SCAN": 1.38, "r²SCAN+rVV10": 1.36, "RPBE": 1.2}, {"member": "50%: a vacancy of O, with amorphous InGaZnO₄", "note": "In HSE06 the program warned that an end may lie above its minimum, which would make the barrier from it too low. In HSE06 an atom over 5 Å away moves by over 0.4 Å between the ends, so the energies may include a change in the stack itself. In r²SCAN another route's end, with the products placed otherwise, lies 0.17 eV under this one's, so the barrier from there is that much higher. The two paths differ in whether In22–O65, In39–O72 and In32–O80 change, so some of the functionals' spread may come from that.", "HSE06": 1.52, "HISS": 1.81, "r²SCAN": 1.44, "r²SCAN+rVV10": 1.41, "RPBE": 1.04}, {"member": "75%: a vacancy of O, with amorphous In₃GaZn₂O₈", "note": "In HSE06 the program warned that an end may lie above its minimum, which would make the barrier from it too low. In HSE06 the path dips at least 0.15 eV under its end on that side of the top, so the barrier from that dip is higher. In r²SCAN the path passes a well of at least 0.31 eV, so it is more than one step, and only one of its tops was climbed. In r²SCAN another route's end, with the products placed otherwise, lies 0.56 eV under this one's, so the barrier from there is that much higher. The two paths differ in whether In26–O198, In35–O65, O89–Al143, Ga16–O198 and Zn49–O88 change, so some of the functionals' spread may come from that.", "HSE06": 1.07, "HISS": 1.28, "r²SCAN": 0.91, "RPBE": 0.78}], "agreement": {"margin": 0.05, "all methods": {"on_each_member's_sign": {"agree": 3, "disagree": 0}, "on_each_pair's_order": {"agree": 2, "disagree": 1}}, "HISS against HSE06": {"on_each_member's_sign": {"agree": 3, "disagree": 0}, "on_each_pair's_order": {"agree": 3, "disagree": 0}, "mean_difference": 0.22, "mean_absolute_difference_as_percent_of_the_mean_size": 16.3, "mean_absolute_difference_in_changes_between_members_as_percent_of_their_mean_size": 28.9}, "r²SCAN against HSE06": {"on_each_member's_sign": {"agree": 3, "disagree": 0}, "on_each_pair's_order": {"agree": 3, "disagree": 0}, "mean_difference": -0.103, "mean_absolute_difference_as_percent_of_the_mean_size": 7.7, "mean_absolute_difference_in_changes_between_members_as_percent_of_their_mean_size": 20.0}, "RPBE against HSE06": {"on_each_member's_sign": {"agree": 3, "disagree": 0}, "on_each_pair's_order": {"agree": 2, "disagree": 1}, "mean_difference": -0.34, "mean_absolute_difference_as_percent_of_the_mean_size": 25.2, "mean_absolute_difference_in_changes_between_members_as_percent_of_their_mean_size": 51.1}, "r²SCAN+rVV10 against HSE06": {"on_each_member's_sign": {"agree": 2, "disagree": 0}, "on_each_pair's_order": {"agree": 0, "disagree": 0, "too_close_to_tell": 1}, "mean_difference": -0.1, "mean_absolute_difference_as_percent_of_the_mean_size": 6.7, "mean_absolute_difference_in_changes_between_members_as_percent_of_their_mean_size": 28.6}}}, {"quantity": "the top's height over the separated reactants, with the site neutral, any molecule in the gas and any carrier at the band edge of the material that each member names, in eV", "methods_and_checks": ["Plane-wave PAW DFT, with waves that fade out about a cutoff of 510 eV and end at 561, the one k-point (¼, ¼, ¼) and 0.01 eV of Gaussian smearing. A learned potential proposed each route, and r²SCAN and HSE06 each relaxed its ends and its elastic band, unless a member's note says otherwise. The other hybrids are single points on HSE06's path, and the other functionals on r²SCAN's. Each member has its own lowest route, so the partner atoms can differ, as well as what the series changes. A route has a start and an end. Each is this route's own local minimum, with the reactants or the products side by side, and their lowest form can lie well under it. A site alone was relaxed once from the clean stack's structure, with no search for lower forms. Against 10 measured activation energies of H₂'s reaction with dangling bonds and of the H's loss, with zero-point terms, HSE06 was 0.35 eV off on average (16% of their size). That missed our marks, but beat predicting no change between like cases. The others' mean misses were: HISS 0.36 eV (17%), r²SCAN 0.39 eV (18%). At the Si and Ge of a channel, its barriers counted from H₂ in the gas were on average 0.33 eV too low (21%), and its energies to free an H atom 0.48 eV too high (18%). Some of the measured barriers count from H₂ dissolved in the oxide, which could move that first error by 0.1 eV (6%) either way. Those are all in Si, SiGe, SiC or SiO₂, and no other material's, passivant's or step's energy was checked."], "members": [{"member": "25%: a vacancy of O, with amorphous InGa₃Zn₂O₈", "note": "The two paths differ in whether O89–Al143 changes, so some of the functionals' spread may come from that.", "HSE06": 1.01, "HISS": 1.0, "r²SCAN": 0.85, "r²SCAN+rVV10": 0.73, "RPBE": 1.3}, {"member": "75%: a vacancy of O, with amorphous In₃GaZn₂O₈", "note": "In HSE06 the program warned that an end may lie above its minimum, which would make the barrier from it too low. In HSE06 the path dips at least 0.15 eV under its end on that side of the top, so the barrier from that dip is higher. In r²SCAN the path passes a well of at least 0.31 eV, so it is more than one step, and only one of its tops was climbed. In r²SCAN another route's end, with the products placed otherwise, lies 0.56 eV under this one's, so the barrier from there is that much higher. The two paths differ in whether In26–O198, In35–O65, O89–Al143, Ga16–O198 and Zn49–O88 change, so some of the functionals' spread may come from that.", "HSE06": 1.23, "HISS": 1.26, "r²SCAN": 0.98, "RPBE": 1.43}], "agreement": {"margin": 0.05, "all methods": {"on_each_member's_sign": {"agree": 2, "disagree": 0}, "on_each_pair's_order": {"agree": 1, "disagree": 0}}, "HISS against HSE06": {"on_each_member's_sign": {"agree": 2, "disagree": 0}, "on_each_pair's_order": {"agree": 1, "disagree": 0}, "mean_difference": 0.01, "mean_absolute_difference_as_percent_of_the_mean_size": 1.8, "mean_absolute_difference_in_changes_between_members_as_percent_of_their_mean_size": 18.2}, "r²SCAN against HSE06": {"on_each_member's_sign": {"agree": 2, "disagree": 0}, "on_each_pair's_order": {"agree": 1, "disagree": 0}, "mean_difference": -0.205, "mean_absolute_difference_as_percent_of_the_mean_size": 18.3, "mean_absolute_difference_in_changes_between_members_as_percent_of_their_mean_size": 40.9}, "RPBE against HSE06": {"on_each_member's_sign": {"agree": 2, "disagree": 0}, "on_each_pair's_order": {"agree": 1, "disagree": 0}, "mean_difference": 0.245, "mean_absolute_difference_as_percent_of_the_mean_size": 21.9, "mean_absolute_difference_in_changes_between_members_as_percent_of_their_mean_size": 40.9}}}, {"quantity": "the barrier from the start, in eV", "methods_and_checks": ["Plane-wave PAW DFT, with waves that fade out about a cutoff of 510 eV and end at 561, the one k-point (¼, ¼, ¼) and 0.01 eV of Gaussian smearing. A learned potential proposed each route, and r²SCAN and HSE06 each relaxed its ends and its elastic band, unless a member's note says otherwise. The other hybrids are single points on HSE06's path, and the other functionals on r²SCAN's. Each member has its own lowest route, so the partner atoms can differ, as well as what the series changes. A route has a start and an end. Each is this route's own local minimum, with the reactants or the products side by side, and their lowest form can lie well under it. A site alone was relaxed once from the clean stack's structure, with no search for lower forms. Against 10 measured activation energies of H₂'s reaction with dangling bonds and of the H's loss, with zero-point terms, HSE06 was 0.35 eV off on average (16% of their size). That missed our marks, but beat predicting no change between like cases. The others' mean misses were: HISS 0.36 eV (17%), r²SCAN 0.39 eV (18%). At the Si and Ge of a channel, its barriers counted from H₂ in the gas were on average 0.33 eV too low (21%), and its energies to free an H atom 0.48 eV too high (18%). Some of the measured barriers count from H₂ dissolved in the oxide, which could move that first error by 0.1 eV (6%) either way. Those are all in Si, SiGe, SiC or SiO₂, and no other material's, passivant's or step's energy was checked."], "members": [{"member": "50%: a vacancy of O, with amorphous InGaZnO₄", "note": "In HSE06 the program warned that an end may lie above its minimum, which would make the barrier from it too low. In HSE06 an atom over 5 Å away moves by over 0.4 Å between the ends, so the energies may include a change in the stack itself. In r²SCAN another route's end, with the products placed otherwise, lies 0.17 eV under this one's, so the barrier from there is that much higher. The two paths differ in whether In22–O65, In39–O72 and In32–O80 change, so some of the functionals' spread may come from that.", "HSE06": 0.65, "HISS": 0.73, "r²SCAN": 0.55, "r²SCAN+rVV10": 0.54, "RPBE": 0.58}, {"member": "75%: a vacancy of O, with amorphous In₃GaZn₂O₈", "note": "In HSE06 the program warned that an end may lie above its minimum, which would make the barrier from it too low. In HSE06 the path dips at least 0.15 eV under its end on that side of the top, so the barrier from that dip is higher. In r²SCAN the path passes a well of at least 0.31 eV, so it is more than one step, and only one of its tops was climbed. In r²SCAN another route's end, with the products placed otherwise, lies 0.56 eV under this one's, so the barrier from there is that much higher. The two paths differ in whether In26–O198, In35–O65, O89–Al143, Ga16–O198 and Zn49–O88 change, so some of the functionals' spread may come from that.", "HSE06": 0.61, "HISS": 0.69, "r²SCAN": 0.45, "RPBE": 0.52}], "agreement": {"margin": 0.05, "all methods": {"on_each_member's_sign": {"agree": 2, "disagree": 0}, "on_each_pair's_order": {"agree": 0, "disagree": 0, "too_close_to_tell": 1}}, "HISS against HSE06": {"on_each_member's_sign": {"agree": 2, "disagree": 0}, "on_each_pair's_order": {"agree": 0, "disagree": 0, "too_close_to_tell": 1}, "mean_difference": 0.08, "mean_absolute_difference_as_percent_of_the_mean_size": 12.7, "mean_absolute_difference_in_changes_between_members_as_percent_of_their_mean_size": null}, "r²SCAN against HSE06": {"on_each_member's_sign": {"agree": 2, "disagree": 0}, "on_each_pair's_order": {"agree": 0, "disagree": 0, "too_close_to_tell": 1}, "mean_difference": -0.13, "mean_absolute_difference_as_percent_of_the_mean_size": 20.6, "mean_absolute_difference_in_changes_between_members_as_percent_of_their_mean_size": null}, "RPBE against HSE06": {"on_each_member's_sign": {"agree": 2, "disagree": 0}, "on_each_pair's_order": {"agree": 0, "disagree": 0, "too_close_to_tell": 1}, "mean_difference": -0.08, "mean_absolute_difference_as_percent_of_the_mean_size": 12.7, "mean_absolute_difference_in_changes_between_members_as_percent_of_their_mean_size": null}}}, {"quantity": "the reaction energy, in eV", "methods_and_checks": ["Plane-wave PAW DFT, with waves that fade out about a cutoff of 510 eV and end at 561, the one k-point (¼, ¼, ¼) and 0.01 eV of Gaussian smearing. A learned potential proposed each route, and r²SCAN and HSE06 each relaxed its ends and its elastic band, unless a member's note says otherwise. The other hybrids are single points on HSE06's path, and the other functionals on r²SCAN's. Each member has its own lowest route, so the partner atoms can differ, as well as what the series changes. A route has a start and an end. Each is this route's own local minimum, with the reactants or the products side by side, and their lowest form can lie well under it. A site alone was relaxed once from the clean stack's structure, with no search for lower forms. Against 10 measured activation energies of H₂'s reaction with dangling bonds and of the H's loss, with zero-point terms, HSE06 was 0.35 eV off on average (16% of their size). That missed our marks, but beat predicting no change between like cases. The others' mean misses were: HISS 0.36 eV (17%), r²SCAN 0.39 eV (18%). At the Si and Ge of a channel, its barriers counted from H₂ in the gas were on average 0.33 eV too low (21%), and its energies to free an H atom 0.48 eV too high (18%). Some of the measured barriers count from H₂ dissolved in the oxide, which could move that first error by 0.1 eV (6%) either way. Those are all in Si, SiGe, SiC or SiO₂, and no other material's, passivant's or step's energy was checked."], "members": [{"member": "50%: a vacancy of O, with amorphous InGaZnO₄", "note": "In HSE06 the program warned that an end may lie above its minimum, which would make the barrier from it too low. In HSE06 an atom over 5 Å away moves by over 0.4 Å between the ends, so the energies may include a change in the stack itself. In r²SCAN another route's end, with the products placed otherwise, lies 0.17 eV under this one's, so the barrier from there is that much higher. The two paths differ in whether In22–O65, In39–O72 and In32–O80 change, so some of the functionals' spread may come from that.", "HSE06": -0.87, "HISS": -1.09, "r²SCAN": -0.89, "r²SCAN+rVV10": -0.87, "RPBE": -0.47}, {"member": "75%: a vacancy of O, with amorphous In₃GaZn₂O₈", "note": "In HSE06 the program warned that an end may lie above its minimum, which would make the barrier from it too low. In HSE06 the path dips at least 0.15 eV under its end on that side of the top, so the barrier from that dip is higher. In r²SCAN the path passes a well of at least 0.31 eV, so it is more than one step, and only one of its tops was climbed. In r²SCAN another route's end, with the products placed otherwise, lies 0.56 eV under this one's, so the barrier from there is that much higher. The two paths differ in whether In26–O198, In35–O65, O89–Al143, Ga16–O198 and Zn49–O88 change, so some of the functionals' spread may come from that.", "HSE06": -0.46, "HISS": -0.59, "r²SCAN": -0.46, "r²SCAN+rVV10": -0.45, "RPBE": -0.25}], "agreement": {"margin": 0.05, "all methods": {"on_each_member's_sign": {"agree": 2, "disagree": 0}, "on_each_pair's_order": {"agree": 1, "disagree": 0}}, "HISS against HSE06": {"on_each_member's_sign": {"agree": 2, "disagree": 0}, "on_each_pair's_order": {"agree": 1, "disagree": 0}, "mean_difference": -0.175, "mean_absolute_difference_as_percent_of_the_mean_size": 26.3, "mean_absolute_difference_in_changes_between_members_as_percent_of_their_mean_size": 22.0}, "r²SCAN against HSE06": {"on_each_member's_sign": {"agree": 2, "disagree": 0}, "on_each_pair's_order": {"agree": 1, "disagree": 0}, "mean_difference": -0.01, "mean_absolute_difference_as_percent_of_the_mean_size": 1.5, "mean_absolute_difference_in_changes_between_members_as_percent_of_their_mean_size": 4.9}, "r²SCAN+rVV10 against HSE06": {"on_each_member's_sign": {"agree": 2, "disagree": 0}, "on_each_pair's_order": {"agree": 1, "disagree": 0}, "mean_difference": 0.005, "mean_absolute_difference_as_percent_of_the_mean_size": 0.8, "mean_absolute_difference_in_changes_between_members_as_percent_of_their_mean_size": 2.4}, "RPBE against HSE06": {"on_each_member's_sign": {"agree": 2, "disagree": 0}, "on_each_pair's_order": {"agree": 1, "disagree": 0}, "mean_difference": 0.305, "mean_absolute_difference_as_percent_of_the_mean_size": 45.9, "mean_absolute_difference_in_changes_between_members_as_percent_of_their_mean_size": 46.3}}}]}